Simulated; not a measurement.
{"subject": "Segregation of Si in place of Hf, at charge 0, to the (-111) twin boundary of HfO2 (monoclinic)", "series": ["Guests in place of Hf at the (-111) twin boundary of HfO2 (monoclinic), in which the guest or its charge changes", "Si in place of Hf, at charge 0, at the grain boundaries of HfO2 (monoclinic), in which the boundary changes"], "method": "Plane-wave PAW r²SCAN, at a cutoff of 540 eV, with no spin–orbit coupling, zero-point energy or entropy. The periodic cell has 360 sites and one guest for every 1.32 nm² of the boundary, 11.9 Å from its images. Its size is fixed, and its second boundary is 17.0 Å away. The learned potential PET-MAD proposed forms at the boundary from 53 starts. r²SCAN relaxed 8 of those forms, mostly the likeliest to be lowest, and then 3 distortions of its lowest. The perfect crystal, in a cell of 240 sites, was searched likewise. Throughout, the perfect crystal included, the guest replaces one Hf atom. It may prefer another sort of site, which isn't compared here. A guest beside a vacancy wasn't tried, and a large one may lie lower there. Relaxations ran to 0.015 eV/Å, looser than the program's default, on 2 k-points with a Gaussian smearing of 0.01 eV. Each energy is a single point, with a search for lower electronic states, extrapolated to no smearing. The other cells' meshes are about as dense. The other methods are such single points on r²SCAN's lowest structures, scaled to their own volume of HfO2: HSE06 (510 eV, lengths × 1), DD-PBE0 (510 eV, lengths × 1.001) and PBEsol (510 eV, lengths × 0.9974). DD-PBE0 is the dielectric-dependent hybrid, with 22.0% of exact exchange, from r²SCAN's ε∞ of the crystal. The hybrids' search is the program's lighter one, without its test of stability. Levels are one-electron energies, averaged over the k-points and counted from the perfect crystal's valence edge in the same method. Up to four near the gap are listed, if they lie in it or have a fifth of their weight near the guest. Neighbours are an element's atoms up to 1.25 times as far as its nearest. A segregation energy is a form's energy less that of the guest's lowest form in the perfect crystal, so a negative one means that the boundary binds it. Whether the guest would dissolve or precipitate isn't tested.", "known_errors": "In our tests on 5 cases in oxides, twice the area moved the lowest segregation energy by 0.07 eV on average (12% of the mean size, and at most 0.29 eV). Harder searches on other potentials found a form over 0.05 eV lower, in the bulk or at the boundary, in none of 12 random cases.", "lab_check": "Our segregation energies in oxides have no lab check, as we found no usable measurement.", "clean_boundary": {"method": "r²SCAN", "crystal": "monoclinic", "disorientation_deg": 105.09, "energy_J_m2": 0.937, "excess_volume_A": -0.03, "work_of_separation_J_m2": 1.58, "roomiest_hole_radius_A": 2.1, "roomiest_hole_radius_in_the_bulk_A": 2.03, "repeat_in_coincidence_cells": 1, "found_by": "A search of 1,698 trials on interatomic potentials, ranked by the learned PET-MAD, varied the grains' slide, the boundary's number of atoms and its repeat, at the crystal's composition. r²SCAN relaxed the lowest candidates, and this is the lowest of those that ended soundly, or the simplest that ties with it.", "electron's_potential_in_the_upper_grain_over_the_lower_eV": 0.12}, "gap_of_the_perfect_crystal_eV": {"r²SCAN": 4.59, "HSE06": 5.68, "DD-PBE0": 6.15, "PBEsol": 4.0}, "in_the_perfect_crystal": [{"form": "in place of Hf", "r²SCAN": {"site_without_the_guest": {"neighbours": "7 O at a mean 2.15 Å", "Voronoi_volume_A3": 9.2}, "guest_to_neighbours_A": {"O": [1.73, 1.75, 1.81, 1.83, 1.89]}, "guest_Voronoi_volume_A3": 6.8, "largest_move_of_the_host_A": 0.53, "guest_Bader_charge_e": 3.27, "levels": [{"eV": 0.05, "filling": 1.0, "share_on_the_guest": 0.0, "share_within_3.2_A": 0.44}]}, "HSE06": {"levels": [{"eV": 0.03, "filling": 1.0, "share_on_the_guest": 0.0, "share_within_3.2_A": 0.36}]}}], "at_the_boundary": [{"form": "in place of Hf, 1.3 Å from the plane", "such_places_per_nm2": 2.28, "r²SCAN": {"site_without_the_guest": {"neighbours": "7 O at a mean 2.16 Å", "Voronoi_volume_A3": 9.4}, "guest_off_that_site_A": 0.7, "guest_to_neighbours_A": {"O": [1.63, 1.63, 1.66, 1.71]}, "guest_Voronoi_volume_A3": 7.6, "largest_move_of_the_host_A": 0.91, "guest_Bader_charge_e": 3.3, "levels": [{"eV": 0.12, "filling": 1.0, "share_on_the_guest": 0.0, "share_within_3.2_A": 0.15}, {"eV": 0.13, "filling": 1.0, "share_on_the_guest": 0.0, "share_within_3.2_A": 0.0}, {"eV": 4.45, "filling": 0.0, "share_on_the_guest": 0.01, "share_within_3.2_A": 0.07}], "segregation_energy_eV": -1.47}, "HSE06": {"levels": [{"eV": 0.11, "filling": 1.0, "share_on_the_guest": 0.0, "share_within_3.2_A": 0.06}, {"eV": 0.12, "filling": 1.0, "share_on_the_guest": 0.0, "share_within_3.2_A": 0.01}, {"eV": 5.55, "filling": 0.0, "share_on_the_guest": 0.01, "share_within_3.2_A": 0.08}]}}, {"form": "in place of Hf, 2.5 Å from the plane (the roomiest site)", "such_places_per_nm2": 2.28, "r²SCAN": {"site_without_the_guest": {"neighbours": "6 O at a mean 2.11 Å", "Voronoi_volume_A3": 9.8}, "guest_to_neighbours_A": {"O": [1.65, 1.67, 1.68, 1.7]}, "guest_Voronoi_volume_A3": 7.2, "largest_move_of_the_host_A": 0.78, "guest_Bader_charge_e": 3.3, "levels": [{"eV": 0.13, "filling": 1.0, "share_on_the_guest": 0.0, "share_within_3.2_A": 0.0}, {"eV": 0.19, "filling": 1.0, "share_on_the_guest": 0.01, "share_within_3.2_A": 0.55}], "segregation_energy_eV": -1.02}}, {"form": "in place of Hf, 1.3 Å from the plane (the tightest site)", "such_places_per_nm2": 2.28, "r²SCAN": {"site_without_the_guest": {"neighbours": "7 O at a mean 2.14 Å", "Voronoi_volume_A3": 9.2}, "guest_off_that_site_A": 0.39, "guest_to_neighbours_A": {"O": [1.7, 1.72, 1.74, 1.75, 1.93]}, "guest_Voronoi_volume_A3": 7.1, "largest_move_of_the_host_A": 0.76, "guest_Bader_charge_e": 3.29, "levels": [{"eV": 0.11, "filling": 1.0, "share_on_the_guest": 0.0, "share_within_3.2_A": 0.01}, {"eV": 0.15, "filling": 1.0, "share_on_the_guest": 0.0, "share_within_3.2_A": 0.04}, {"eV": 0.17, "filling": 1.0, "share_on_the_guest": 0.01, "share_within_3.2_A": 0.63}, {"eV": 0.38, "filling": 1.0, "share_on_the_guest": 0.0, "share_within_3.2_A": 0.13}], "segregation_energy_eV": -0.65}}, {"form": "in place of Hf, 0.6 Å from the plane", "such_places_per_nm2": 2.28, "r²SCAN": {"site_without_the_guest": {"neighbours": "7 O at a mean 2.15 Å", "Voronoi_volume_A3": 9.5}, "guest_off_that_site_A": 0.59, "guest_to_neighbours_A": {"O": [1.66, 1.7, 1.77, 1.78, 1.88]}, "guest_Voronoi_volume_A3": 7.1, "largest_move_of_the_host_A": 1.15, "guest_Bader_charge_e": 3.3, "levels": [{"eV": 0.12, "filling": 1.0, "share_on_the_guest": 0.0, "share_within_3.2_A": 0.0}, {"eV": 0.31, "filling": 1.0, "share_on_the_guest": 0.0, "share_within_3.2_A": 0.29}], "segregation_energy_eV": -0.47}}, {"form": "in place of Hf, 4.0 Å from the plane", "such_places_per_nm2": 2.28, "r²SCAN": {"site_without_the_guest": {"neighbours": "7 O at a mean 2.14 Å", "Voronoi_volume_A3": 9.2}, "guest_off_that_site_A": 0.63, "guest_to_neighbours_A": {"O": [1.64, 1.68, 1.68, 1.69]}, "guest_Voronoi_volume_A3": 7.3, "largest_move_of_the_host_A": 0.68, "guest_Bader_charge_e": 3.28, "levels": [{"eV": 0.1, "filling": 1.0, "share_on_the_guest": 0.0, "share_within_3.2_A": 0.2}, {"eV": 0.11, "filling": 1.0, "share_on_the_guest": 0.0, "share_within_3.2_A": 0.25}, {"eV": 0.12, "filling": 1.0, "share_on_the_guest": 0.0, "share_within_3.2_A": 0.15}, {"eV": 0.21, "filling": 1.0, "share_on_the_guest": 0.0, "share_within_3.2_A": 0.25}], "segregation_energy_eV": -0.27}}, {"form": "in place of Hf, 1.8 Å from the plane", "such_places_per_nm2": 2.28, "r²SCAN": {"site_without_the_guest": {"neighbours": "7 O at a mean 2.16 Å", "Voronoi_volume_A3": 9.5}, "guest_off_that_site_A": 0.57, "guest_to_neighbours_A": {"O": [1.67, 1.73, 1.8, 1.89, 1.9]}, "guest_Voronoi_volume_A3": 7.3, "largest_move_of_the_host_A": 0.5, "guest_Bader_charge_e": 3.25, "levels": [{"eV": 0.13, "filling": 1.0, "share_on_the_guest": 0.0, "share_within_3.2_A": 0.0}, {"eV": 0.16, "filling": 1.0, "share_on_the_guest": 0.0, "share_within_3.2_A": 0.38}, {"eV": 0.22, "filling": 1.0, "share_on_the_guest": 0.0, "share_within_3.2_A": 0.43}, {"eV": 4.55, "filling": 0.0, "share_on_the_guest": 0.06, "share_within_3.2_A": 0.24}], "segregation_energy_eV": 0.5}}], "lowest_form": {"segregation_energy_eV": {"r²SCAN": -1.47, "HSE06": -1.54, "DD-PBE0": -1.53, "PBEsol": -1.17}, "agreement": "The methods agree on the sign. In r²SCAN, HSE06, DD-PBE0 and PBEsol the boundary binds the guest. They span 0.37 eV, or 24% of the largest."}, "cohesion": {"method": "The cell is parted at the weakest cut that was found for the clean boundary (others may be as weak) by 13 Å of vacuum, with a dipole correction, and relaxed. The change in the work of separation is the guest's energy on the faces less that in its lowest form at the boundary (Rice and Wang's measure), so a positive one strengthens it and a negative one embrittles it. This is ideal brittle parting, with no plasticity, and it matters only as far as the guest gathers there. r²SCAN relaxed 5 of the potential's forms on the faces.", "lab_check": "Too few measurements could be compared to pass or fail our changes to cohesion in oxides. r²SCAN had the wrong sign for the only guest with a value, which loose tests find to strengthen Al₂O₃'s boundaries.", "with_the_guest_in_its_lowest_form_on_or_just_under_either_face": {"form": "in place of Hf, 1.5 Å beneath the outermost plane of a face that ends in O", "r²SCAN": {"site_without_the_guest": {"neighbours": "6 O at a mean 2.13 Å"}, "guest_off_that_site_A": 0.87, "guest_to_neighbours_A": {"O": [1.65, 1.65, 1.66, 1.68]}, "guest_Voronoi_volume_A3": 8.7, "largest_move_of_the_host_A": 0.9, "guest_Bader_charge_e": 3.28, "levels": [{"eV": 0.31, "filling": 1.0, "share_on_the_guest": 0.0, "share_within_3.2_A": 0.04}, {"eV": 0.33, "filling": 1.0, "share_on_the_guest": 0.0, "share_within_3.2_A": 0.0}, {"eV": 0.45, "filling": 1.0, "share_on_the_guest": 0.0, "share_within_3.2_A": 0.0}, {"eV": 0.53, "filling": 1.0, "share_on_the_guest": 0.0, "share_within_3.2_A": 0.0}], "segregation_energy_eV": -1.43}, "HSE06": {"levels": [{"eV": 0.32, "filling": 1.0, "share_on_the_guest": 0.0, "share_within_3.2_A": 0.04}, {"eV": 0.33, "filling": 1.0, "share_on_the_guest": 0.0, "share_within_3.2_A": 0.0}, {"eV": 0.46, "filling": 1.0, "share_on_the_guest": 0.0, "share_within_3.2_A": 0.0}, {"eV": 0.55, "filling": 1.0, "share_on_the_guest": 0.0, "share_within_3.2_A": 0.0}]}, "change_in_work_of_separation_eV_per_guest": {"r²SCAN": 0.04, "HSE06": 0.08, "DD-PBE0": 0.08, "PBEsol": -0.02}, "at_this_coverage": {"r²SCAN": {"J_m2": 0.0, "percent_of_the_clean_work": 0.3}}, "agreement": "In HSE06 and DD-PBE0 it raises the work of separation of the boundary. In r²SCAN and PBEsol the value is within 0.05 eV of zero. They span 0.10 eV, or 125% of the largest."}, "with_the_guest_left_where_that_cut_finds_it": {"form": "in the outermost plane of a face that ends in O, with one Hf site left empty 2.5 Å away", "r²SCAN": {"site_without_the_guest": {"neighbours": "6 O at a mean 2.13 Å"}, "guest_off_that_site_A": 2.53, "guest_to_neighbours_A": {"O": [1.6, 1.63, 1.67, 1.74]}, "largest_move_of_the_host_A": 1.72, "guest_Bader_charge_e": 3.26, "levels": [{"eV": 0.29, "filling": 1.0, "share_on_the_guest": 0.0, "share_within_3.2_A": 0.0}, {"eV": 0.33, "filling": 1.0, "share_on_the_guest": 0.0, "share_within_3.2_A": 0.01}, {"eV": 0.38, "filling": 1.0, "share_on_the_guest": 0.0, "share_within_3.2_A": 0.0}, {"eV": 0.61, "filling": 1.0, "share_on_the_guest": 0.0, "share_within_3.2_A": 0.03}], "segregation_energy_eV": 1.16}, "HSE06": {"levels": [{"eV": 0.3, "filling": 1.0, "share_on_the_guest": 0.0, "share_within_3.2_A": 0.0}, {"eV": 0.34, "filling": 1.0, "share_on_the_guest": 0.0, "share_within_3.2_A": 0.01}, {"eV": 0.38, "filling": 1.0, "share_on_the_guest": 0.0, "share_within_3.2_A": 0.0}, {"eV": 0.63, "filling": 1.0, "share_on_the_guest": 0.0, "share_within_3.2_A": 0.02}]}, "change_in_work_of_separation_eV_per_guest": {"r²SCAN": 2.63, "HSE06": 2.56, "DD-PBE0": 2.54, "PBEsol": 2.48}, "at_this_coverage": {"r²SCAN": {"J_m2": 0.32, "percent_of_the_clean_work": 20.2}}, "agreement": "The methods agree on the sign. In r²SCAN, HSE06, DD-PBE0 and PBEsol it raises the work of this parting, which isn't the easiest. They span 0.15 eV, or 6% of the largest."}}, "structure": {"about": "The lowest form at the boundary, relaxed in r²SCAN, in Å, from the guest outwards. The boundary is normal to z.", "cell": [[10.233, -6.527, 0.0], [9.952, 6.527, 0.0], [3.035, 1.275, 31.442]], "atoms": "Si 0.00 0.00 0.00; O 1.14 1.16 0.12; O -1.39 0.75 -0.40; O -0.06 -0.77 1.46; O 1.03 -1.05 -0.87; O -2.35 -1.43 0.39; O -0.39 0.24 -2.89; Hf 3.11 0.25 -0.25; O -0.04 2.96 -1.43; O -1.78 1.06 2.58; Hf -2.03 -1.01 2.44; O 2.76 -0.09 1.90; Hf 1.30 3.26 0.04; Hf -3.50 0.11 -0.26; Hf 1.47 -0.72 -3.12; Hf 1.26 -0.99 3.15; O -0.74 3.34 0.98; O -0.51 -3.34 -1.56; Hf 1.49 -3.36 -0.68; O 1.00 1.20 3.44; O 1.79 1.43 -3.01; Hf -1.94 3.25 -0.63; O -3.19 -0.35 -2.26; Hf -1.95 -3.43 0.00; Hf -0.52 2.64 2.91; O 3.20 2.30 0.56; O 3.35 -0.58 -2.16; Hf -0.24 2.22 -3.38; O -3.41 2.16 0.42; O -0.69 -1.10 3.99; O -0.02 -4.22 0.66; O -1.77 -3.19 2.23; O 1.47 3.39 2.20; O 2.74 -3.21 0.95; O 1.61 -2.89 -2.86; O -3.95 -0.09 1.92; Hf -1.95 -0.70 -3.87; O 1.03 -3.00 3.08; Hf 2.97 1.96 2.71; O 4.48 -1.18 0.33; O 0.00 -1.68 -4.40; O -1.98 3.46 -2.80; Hf -3.73 1.92 2.70; O -2.23 1.47 -4.26; O 2.71 4.08 -1.21; O 4.86 1.11 -0.77; O -3.30 -3.57 -1.47; Hf -0.27 -3.64 -3.59; O 3.44 -3.54 -1.45; O -2.20 -2.75 -3.79; O 3.24 -1.89 3.67; O -2.47 3.50 3.06; O -5.10 -1.18 -0.90; Hf -0.26 -4.57 2.73; O -4.00 -3.39 0.97; O -3.52 -1.89 3.67; Hf 4.74 -0.99 2.46; O 1.08 3.79 -3.77; O 0.99 5.37 0.34; O 2.76 -0.75 -4.70; O 1.48 -0.77 5.26; Hf 2.98 2.91 -3.71; O -0.75 2.35 5.08; O 4.92 1.05 2.57; Hf 2.99 -3.89 2.87; O 1.68 -5.39 -0.72; O -5.60 1.07 -0.05; O 0.02 1.83 -5.41; O -1.91 5.32 -0.87; Hf 4.75 3.22 -0.63; O 3.17 1.50 4.71; Hf 4.80 -3.42 0.00; Hf 1.23 1.43 5.59; O -0.29 4.66 3.69; Hf -3.76 2.88 -3.75; Hf -5.14 -0.75 -3.10; O -4.99 1.41 -3.14; O -3.56 1.51 4.69; Hf 4.71 -0.72 -3.79; O -3.94 -0.80 -4.73; Hf -0.51 -1.52 6.00; Hf 1.23 5.57 2.49; O 1.72 -5.45 2.55; Hf -0.16 -6.26 -0.24; O -1.73 -0.51 -6.01; O 5.00 -3.20 2.13; O 4.54 1.43 -4.14; O 4.25 3.50 3.10; Hf 3.26 -4.31 -3.35; Hf 6.35 -0.40 -0.45; Hf -5.49 -0.99 3.13; O -1.56 -5.25 -3.32; O -0.03 6.09 -2.25; Hf -3.47 -4.34 -3.36; O 4.54 -2.74 -3.81; O -5.19 -2.96 -2.86; O -2.45 -0.62 6.16; O 1.32 -5.07 -4.13; O -1.80 -3.07 5.69; O -5.73 1.20 3.43; O 6.20 -2.49 -1.19; O -0.28 0.49 6.79; O 1.42 3.47 5.69; Hf -2.26 1.42 6.28; Hf -0.21 -1.92 -6.55; Hf -1.94 1.70 -6.33; O 6.34 0.05 -2.59; O -0.04 -5.04 4.72; O 2.80 2.60 -5.75; O 6.69 -0.92 1.52; Hf 2.98 -2.18 5.86; O 1.08 -0.36 -6.87; O -6.76 -0.92 1.53; O -0.43 -3.95 -5.79; Hf -7.06 -0.34 -0.44; O 2.75 -4.19 5.07; O 1.74 -2.80 -6.40; O 1.01 -2.92 6.59; Hf -3.76 -2.18 5.86; Hf 1.28 1.67 -7.00; Hf -0.53 4.36 5.87; O 6.03 -1.09 4.03; Hf 6.21 2.61 2.91; O -0.69 5.63 -4.71; Hf 3.02 -1.24 -6.71; O -3.96 2.62 -5.80; O -5.25 -0.77 5.29; O -7.06 0.11 -2.60; O 4.27 -0.62 6.19; O -1.78 3.72 -6.45; O 2.52 1.35 7.18; O 4.97 -0.51 -5.95; Hf -3.70 -1.25 -6.73; Hf 4.46 1.41 6.29; O 7.81 1.04 -0.07; O -3.25 -4.72 -5.42; O -2.50 3.60 6.60; Hf -5.50 1.42 5.58; O -2.19 -2.66 -7.30; Hf 1.55 -4.84 -6.28; O -0.64 1.56 -7.90; Hf 4.80 1.68 -6.29; O 4.93 -3.07 5.70; O -6.69 -1.59 -4.42; O 5.97 2.33 5.09; Hf 1.25 -5.11 6.29; O 3.26 0.77 -7.50; O 6.76 -1.63 -4.40; Hf 2.72 5.01 6.03; O -3.47 0.78 -7.50; O 1.05 3.88 -7.30; O -4.21 1.34 7.17; O -0.75 -1.82 8.20; O -7.43 -1.05 4.04; O 7.72 1.18 3.46; Hf -0.47 5.28 -6.73; O 0.77 5.91 6.21; O -5.00 -2.80 -6.43; Hf 7.97 -0.99 3.13; O 4.23 3.61 6.60; Hf -1.95 -4.85 -6.99; O -0.33 3.89 7.85; Hf 6.23 -1.52 6.03; O -6.73 1.78 -5.39; O -2.03 1.64 8.43; O 0.00 -2.35 -8.55; O 3.17 -2.64 7.85; O -0.70 -5.17 7.19; Hf 8.31 -0.76 -3.12; O 1.45 -0.67 8.78; O -5.65 -0.35 -6.91; Hf -0.51 0.20 8.97; O 4.53 -2.64 -7.30; O -3.55 -2.63 7.85; Hf -5.48 1.68 -7.00; Hf 1.23 -2.70 8.76; O 6.45 0.49 6.81; Hf 6.50 -1.88 -6.56; O 1.53 1.90 -9.14; O 2.79 -1.52 -8.92; O 0.05 -5.77 -7.51; Hf -8.68 -0.71 -3.82; O 0.76 1.76 9.35; Hf 2.73 0.88 9.17; O 9.49 -0.07 1.91; Hf -6.94 -1.88 -6.56; O -1.76 -0.40 -9.57; O -7.01 0.50 6.81; O 2.48 4.71 8.21; O 8.20 -0.77 5.30; O 4.70 1.64 8.44; Hf -2.27 3.82 8.76; Hf 7.96 1.42 5.60; O 1.48 -4.88 8.44; O -3.93 -1.52 -8.92; Hf -1.94 -2.43 -9.44; Hf -0.45 1.15 -9.89; O -2.49 -0.53 9.68; Hf -4.00 0.88 9.16; Hf -2.26 -2.72 9.41; O 6.06 1.56 -7.89; O -3.52 4.20 -8.55; Hf 3.03 0.49 -9.70; Hf 0.96 3.81 9.42; O -0.71 5.00 -8.92; O -5.28 -0.67 8.78; O 5.98 -1.82 8.21; Hf 1.28 4.09 -9.45; O -1.70 -4.63 -9.13; O -8.47 -0.49 -5.98; Hf -3.70 0.49 -9.69; O 7.82 -0.35 -6.86; O -2.41 2.04 -10.01; O 1.05 -0.26 -10.44; Hf 1.29 -2.45 -10.13; Hf 4.46 3.82 8.76; O 4.24 -0.53 9.69; O -0.29 -3.61 9.99; O -5.22 1.90 -9.14; Hf 4.47 -2.72 9.42; O 4.97 -0.40 -9.57; O 2.94 2.91 9.99; Hf 4.78 -2.43 -9.44; O -0.27 -0.46 10.91; Hf 6.22 0.20 8.98; O -7.40 1.58 -7.88; O 2.51 -2.76 10.36; O 1.10 -4.49 -10.03; O -3.79 2.91 9.99; O -1.00 3.76 10.37; O 4.32 2.04 -10.03; O -0.23 3.16 -10.66; O -6.73 -2.34 -8.55; Hf -2.22 4.08 -10.13; O -5.97 1.76 9.35; O -0.65 -2.54 -11.02; O 0.74 6.00 9.69; Hf -0.20 -6.04 -9.69; Hf -7.24 0.20 8.98; O 2.51 0.57 11.31; O 3.27 -3.36 -10.66; O -3.45 -3.36 -10.66; Hf -5.44 -2.45 -10.13; Hf 6.27 1.15 -9.89; O -5.67 -0.25 -10.44; O -2.02 -2.51 11.54; O 8.18 -0.67 8.78; Hf -2.31 -0.32 11.84; O -4.22 0.57 11.30; O 7.49 1.76 9.35; O -0.69 0.86 -12.08; O 3.23 0.06 -11.70; O -3.50 0.06 -11.70; O -2.10 1.75 11.93; Hf -7.19 1.15 -9.88; O 1.20 4.02 11.55; O 5.73 3.76 10.36; O -4.15 3.99 -11.03; Hf 0.96 -0.36 12.51; O 1.53 -2.23 -12.28; Hf 4.42 -0.32 11.85; Hf 1.31 -0.04 -12.59; Hf 2.64 2.61 12.13; O 6.46 -0.47 10.91; O 4.71 -2.51 11.54; Hf -0.58 -3.92 12.13; Hf -0.66 3.20 12.34; O -8.48 -0.40 -9.56; O 0.81 1.71 12.66; O 1.49 2.00 -12.66; O 4.63 1.75 11.93; O 1.41 -4.78 11.93; O -7.00 -0.46 10.91; O 7.78 -0.26 -10.44; Hf -4.09 2.61 12.13; O 0.89 -2.52 12.79; Hf 2.84 -3.33 12.34; O -1.97 4.30 -12.28; Hf -0.46 2.88 -12.84; Hf 9.46 0.88 9.17; Hf -0.43 -3.01 -13.01; O -0.99 -0.16 13.33; Hf 0.92 6.21 11.85; Hf -2.23 -0.05 -13.29; O 2.99 -1.17 13.10; O -7.38 -2.53 -11.03; O -5.19 -2.23 -12.28; O 6.04 0.86 -12.08; O -2.39 -2.09 -13.17; O -1.73 -4.53 -12.66; O -2.62 4.01 12.79; O -3.74 -1.17 13.10; Hf 3.05 -3.64 -12.84; Hf -5.42 -0.04 -12.59; Hf -5.77 -0.36 12.51; Hf -3.68 -3.65 -12.84; O -5.24 2.00 -12.66; O -0.21 -0.96 -13.81; O 0.84 4.44 -13.18; O -2.41 2.14 -13.57; O 4.11 4.01 12.79; O 4.34 -2.09 -13.17; Hf 4.50 -0.05 -13.29; Hf -3.94 3.52 -13.01; O -5.92 1.71 12.66; Hf 6.07 3.20 12.34; O -0.52 5.35 13.10; O -7.42 0.86 -12.08; O 1.10 -4.39 -13.57; O 4.32 2.14 -13.57; O 2.56 -0.12 -14.20; O 5.74 -0.16 13.33; O -1.08 -3.12 14.14; O 9.24 0.57 11.31; Hf 7.69 -0.36 12.51; O 2.14 3.41 14.14; O 0.90 -0.66 14.72; O -0.75 2.78 14.50; O -4.16 -0.12 -14.20; O 7.54 1.71 12.66; Hf 8.03 -0.04 -12.59; O 2.23 6.37 13.33; O -0.20 2.42 -14.84; Hf -7.16 -3.01 -13.01; Hf -0.85 0.69 15.19; O 2.76 -3.75 14.50; O -2.86 1.49 14.91; Hf 0.82 -2.87 14.98; O 6.52 -0.96 -13.81; O 3.87 1.49 14.91; O -6.94 -0.96 -13.81; O -0.65 -3.29 -15.16; O -1.96 0.18 -15.41; O -10.23 0.06 -11.69; O 5.64 -3.12 14.14; Hf -2.68 3.66 14.98; O -0.66 -6.65 -14.20; O 2.58 3.24 -15.16; O 3.30 -4.11 -14.84; O 0.65 -5.03 14.91; O -3.43 -4.11 -14.84; Hf 2.67 0.00 15.59; O -5.83 -0.66 14.72; O -2.14 -0.87 15.69; O 5.98 2.78 14.50; Hf 4.05 3.66 14.98; Hf -8.96 -0.05 -13.28; O -4.15 3.24 -15.16; Hf -4.06 0.00 15.59; O 4.77 0.18 -15.41; Hf 0.87 3.62 15.70; Hf -2.36 -2.91 15.70; Hf 5.88 0.69 15.19; O 4.59 -0.87 15.69; Hf 4.37 -2.91 15.70; O 7.63 -0.66 14.72; O 1.09 5.66 15.69; Hf -7.57 0.69 15.19; O -8.68 0.18 -15.41; Hf 9.40 0.00 15.59"}, "run_times": ["relaxations with the learned potential PET-MAD, which propose the guest's sites, 3 runs (240 to 360 atoms): 591 to 2,270 s each on 16 vCPUs (AMD EPYC).", "r²SCAN relaxation, 15 runs (240 atoms): 183 to 1,104 s each on 16 vCPUs (AMD EPYC, Intel Xeon, Intel Xeon 6975P-C).", "r²SCAN single point, with a search for lower electronic states, in the DFT code, 2 runs (240 to 360 atoms): 31 to 58 s each on one H200.", "r²SCAN single point, with a search for lower electronic states, in the DFT code (240 atoms): 911 s on 16 vCPUs (Intel Xeon).", "r²SCAN band edges of the perfect crystal (12 atoms): 5 s on 16 vCPUs (AMD EPYC).", "HSE06 stresses of the perfect crystal, for its lattice, in the DFT code (12 atoms): 42 s on 16 vCPUs (AMD EPYC).", "HSE06 single point, with a search for lower electronic states, in the DFT code, 6 runs (240 to 360 atoms): 82 to 318 s each on one H100.", "HSE06 single point, with a search for lower electronic states, in the DFT code (240 atoms): 90 s on one H200.", "HSE06 band edges of the perfect crystal (12 atoms): 14 s on 16 vCPUs (AMD EPYC).", "r²SCAN electronic permittivity of the perfect crystal (12 atoms): 29 s on 16 vCPUs (AMD EPYC).", "DD-PBE0 stresses of the perfect crystal, for its lattice, in the DFT code (12 atoms): 34 s on 16 vCPUs (AMD EPYC).", "DD-PBE0 single point, with a search for lower electronic states, in the DFT code, 5 runs (240 to 360 atoms): 95 to 436 s each on one H100.", "DD-PBE0 single point, with a search for lower electronic states, in the DFT code, 2 runs (240 to 360 atoms): 104 to 213 s each on one H200.", "DD-PBE0 band edges of the perfect crystal (12 atoms): 16 s on 16 vCPUs (AMD EPYC).", "PBEsol stresses of the perfect crystal, for its lattice, in the DFT code (12 atoms): 10 s on 16 vCPUs (AMD EPYC).", "PBEsol single point, with a search for lower electronic states, in the DFT code, 5 runs (240 to 360 atoms): 17 to 49 s each on one H100.", "PBEsol single point, with a search for lower electronic states, in the DFT code, 2 runs (240 to 360 atoms): 18 to 30 s each on one H200.", "PBEsol band edges of the perfect crystal (12 atoms): 4 s on 16 vCPUs (AMD EPYC).", "r²SCAN relaxation, 11 runs (360 atoms): 342 to 872 s each on 32 vCPUs (AMD EPYC, Intel Xeon).", "r²SCAN relaxation, 23 runs (360 atoms): 25 to 52 s each on one H100.", "r²SCAN single point, with a search for lower electronic states, in the DFT code, 9 runs (360 atoms): 60 to 96 s each on one H100."]}